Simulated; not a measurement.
{"formula": "K2Cr2HAsO10", "space_group": "P3_221", "property": "band gap under pressure", "method": {"name": "r²SCAN, from cells of slightly less and more volume with the shape and atoms relaxed, at 0 K", "program": "dft", "known_error": "In our tests of r²SCAN on nine mostly stiff crystals without moments, the gap's dE/d ln V was on average 1.0 eV from the measured one and its dE/dP 7 meV per GPa, though a soft crystal's error per GPa can be many times that."}, "notes": ["The remaining notes are on the crystal's structure and ground state.", "In a chromate or an alkali metal's vanadate, the gap in r²SCAN can be too wide, as four were by 15 to 23% in our tests."], "caution": "Some of these results are doubtful; see the notes after them.", "values": {"gap_slope_with_pressure_meV_per_GPa": 4.2, "gap_slope_with_log_volume_eV": -0.11, "least_direct_gap_slope_with_log_volume_eV": -0.07, "hydrostatic_bulk_modulus_GPa": 26.1}, "structure": {"cell": {"a": 7.653, "c": 14.347}, "sites": [["K", "3a", 0.4463, 0, "2/3"], ["K", "3b", 0.3578, 0, "1/6"], ["Cr", "6c", 0.0122, 0.4308, 0.5933], ["H", "3a", 0.062, 0, "2/3"], ["As", "3b", 0.8698, 0, "1/6"], ["O", "6c", 0.0482, 0.9591, 0.5853], ["O", "6c", 0.0958, 0.5895, 0.1513], ["O", "6c", 0.1407, 0.6109, 0.6647], ["O", "6c", 0.149, 0.3859, 0.0169], ["O", "6c", 0.1844, 0.3663, 0.5356]], "relaxed_in": "r²SCAN", "starting_structure": "a calculated one from the Materials Project"}, "ground_state": {"method": "r²SCAN", "program": "dft", "energy_above_hull_meV_per_atom": 13, "band_gap_eV": 3.12, "magnetic_order": "none"}, "notes_on_the_results": {"notes": ["With 2% less and more volume (steps of 0.02 in ln V), and the shape and atoms relaxed, the pressure changes by +0.56 and −0.48 GPa, which is a bulk modulus of 26.1 GPa. Each 1% of volume changes a by 0.39% and c by 0.21%.", "The r²SCAN gap changes by +2 meV when squeezed and by −2 meV when stretched, so dE/d ln V is −0.11 eV and dE/dP is 4.2 meV per GPa.", "The least direct gap changes by +2 meV when squeezed and by −1 meV when stretched, so its dE/d ln V is −0.07 eV and its dE/dP is 2.8 meV per GPa.", "Its elastic constants didn't settle whether the structure is mechanically stable, and these results are for it with its symmetry kept.", "A slope of under 1 eV in the volume is within the method's error, so even its sign is unsure.", "The remaining notes are on the crystal's structure and ground state.", "Another structure of this formula, a measured one (COD 2014585) in space group P3_1, lies 5 meV per atom below the crystal."]}, "run_times": {"this_property": ["r²SCAN relaxation in a fixed cell, 5 runs (48 atoms, 75 k-points): from 41 s (2 steps) to 87 s (7 steps) on 16 vCPUs (AMD EPYC), summing to 5.0 min.", "r²SCAN single point with band energies, 3 runs (48 atoms, 18 k-points, bands at 15 k-points): 21 to 24 s each on 16 vCPUs (AMD EPYC), summing to 68 s.", "Together these used 98 vCPU-minutes."]}}